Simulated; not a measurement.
{"formula": "Ga3AlP4", "space_group": "I-42m", "property": "self-trapping of a carrier as a small polaron", "of": {"carrier": "electron"}, "method": {"name": "r²SCAN supercell at one k-point, searched from several distortions in PBEsol, with the carrier's self-interaction avoided by taking its energy from an orbital of the distorted, neutral cell and its forces from a run with a twentieth of it", "program": "VASP 6.6.1, with our DFT code for the permittivities", "known_error": "In 34 cases in oxides and halides, of which only three were free holes, it agreed with measurement on whether a carrier traps itself."}, "notes": ["A starting distortion around a single atom was calculated for Ga, and for no other element.", "The remaining notes are on the crystal's structure and ground state.", "The gap in r²SCAN is typically 20 to 30% too narrow, by our tests."], "structure": {"cell": {"a": 5.459, "c": 10.918}, "sites": [["Ga", "2a", 0, 0, 0], ["Ga", "4d", 0, 0.5, 0.25], ["Al", "2b", 0, 0, 0.5], ["P", "8i", 0.2503, 0.2503, 0.375]], "relaxed_in": "r²SCAN", "starting_structure": "a calculated one from the Alexandria database"}, "values": {"trapping_energy_eV": 0.0}, "ground_state": {"method": "r²SCAN", "program": "our DFT code", "energy_above_hull_meV_per_atom": 3, "magnetic_order": "none"}, "notes_on_the_results": {"notes": ["The supercell has 48 atoms, and its images lie 10.2 Å apart. In that cell, at one mean-value k-point, away from Γ, VASP relaxed three starting distortions with PBEsol, in which none bound the electron, and then the likeliest of them with r²SCAN. In r²SCAN, at that k-point, the undistorted cell's lowest empty orbital is 65% on Ga, 29% on P and 6% on Al, counting only what lies within spheres about the atoms, which would miss much of it if it is s-like.", "No self-trapped electron was found. From the likeliest starting structure it spread too far to count as localised in both functionals, even when the forces that it exerts on the atoms were artificially increased. So the trapping energy is given as 0. A large polaron, wider than the cell, isn't ruled out."]}, "run_times": {"this_property": ["Our DFT code, r²SCAN single point (8 atoms, 75 k-points): 3 s on 4 vCPUs (AMD EPYC 9R45).", "Our DFT code, r²SCAN DFPT Γ-point phonons, permittivity and Born charges with their ground state (8 atoms, 5×5×5 k-mesh, further k-points of its own for the field's response): 97 s on 4 vCPUs (Intel Xeon Platinum 8259CL)."]}}